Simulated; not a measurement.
{"formula": "Sc6TiRh5", "space_group": "Cmmm", "property": "Bader charges", "method": {"name": "r²SCAN, with Bader's analysis of the density", "program": "our DFT code", "known_error": "In our tests on over 100 crystals, our DFT code's and VASP's mean charges of an element differed by 0.01 e in the median, and by about 0.3 e at most, in perchlorates, where our DFT code's match a calculation with all the electrons."}, "notes": ["Sites are numbered by element in the order of the structure's list, and are given only where an element's atoms differ by 0.05 e or more.", "A Bader charge is not an oxidation state: in a salt it's usually smaller, and in an alloy it also counts how the atoms share the space.", "Our own script averages the atoms' charges, and gives any maximum of the density on a bond between two like atoms of a non-metal or metalloid to those atoms.", "Electrons between the atoms, as in an electride, count as an atom's unless the density has a maximum there.", "The remaining notes are on the crystal's structure and ground state.", "r²SCAN can give a metal moments that are too large, or that the real one lacks, and can choose the wrong order."], "values": {"mean_charges_e": {"Sc": 1.49, "Ti": 0.41, "Rh": -1.88}, "charges_of_unlike_sites_e": {"Rh1": -2.04, "Rh2": -2.13, "Rh3": -1.54}, "mean_basin_volumes_Å3": {"Sc": 10.6, "Ti": 15.6, "Rh": 25.2}}, "structure": {"cell": {"a": 4.546, "b": 13.682, "c": 6.605}, "sites": [["Sc", "4k", 0, 0, 0.2633], ["Sc", "8n", 0, 0.33, 0.2536], ["Ti", "2b", 0.5, 0, 0], ["Rh", "2c", 0.5, 0, 0.5], ["Rh", "4i", 0, 0.1618, 0], ["Rh", "4j", 0, 0.1685, 0.5]], "relaxed_in": "r²SCAN", "starting_structure": "a calculated one from the Alexandria database"}, "ground_state": {"method": "r²SCAN", "program": "our DFT code", "energy_above_hull_meV_per_atom": 66, "magnetic_order": "antiferromagnetic"}, "run_times": {"this_property": ["Our DFT code, r²SCAN single point with Bader charges (24 atoms, 216 k-points, spin-polarised): 62 s on 16 vCPUs (AMD EPYC)."]}}